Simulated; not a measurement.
{"series": "one dangling bond's passivants (at H106, a dangling bond on Si, backed by three Si (a centre of the Pb family)) in a stack of SiO₂ on Si(001) (model 3), by the passivant", "what_changes": "the passivant", "about": "These values are gathered from the members' own records, and the series may have further members that aren't given here. A pair of members is compared in the methods that have both. The methods disagree on it if two put it in opposite orders, each by more than any stated margin, and it's otherwise too close to tell if one is within that margin. Signs are counted likewise. A percentage is null where the mean size is within the margin. Agreement between methods doesn't show that they're right.", "quantities": [{"quantity": "the energy that passivation takes up, in eV, with atoms exchanged with their elements and the Fermi level at mid-gap in Si", "methods_and_checks": ["Plane-wave PAW DFT, with waves that fade out about a cutoff of 510 eV and end at 561, the one k-point (¼, ¼, ¼) and 0.01 eV of Gaussian smearing. The meta-GGA r²SCAN and the screened hybrid HSE06 each relaxed all the atoms, at a fixed lattice. The learned potential PET-MAD proposed the forms. Each defect is in its lowest held charge, and a group such as OH is whole unless a note says otherwise. A layer's band edges are calculated apart, in the same functional on a k-mesh, and lined up by the potential at its inner atoms. They are the bulk material's, and lack a thin layer's confinement, though a monolayer's are those of the lone sheet. A crystal's have r²SCAN's shift from spin–orbit coupling, which nothing else has, and a glass's lie in the tails of its bands. Against 10 measured activation energies of H₂'s reaction with dangling bonds and of the H's loss, with zero-point terms, HSE06 was 0.35 eV off on average (16% of their size). That missed our marks, but beat predicting no change between like cases. The others' mean misses were: HISS 0.36 eV (17%), r²SCAN 0.39 eV (18%). At the Si and Ge of a channel, its barriers counted from H₂ in the gas were on average 0.33 eV too low (21%), and its energies to free an H atom 0.48 eV too high (18%). Some of the measured barriers count from H₂ dissolved in the oxide, which could move that first error by 0.1 eV (6%) either way. Those are all in Si, SiGe, SiC or SiO₂, and no other material's, passivant's or step's energy was checked. r²SCAN's anharmonic X–H stretches were on average 2.6% from 12 measured ones, some of them on free surfaces. That failed our check, as it did no better between like cases than predicting no change. Against 10 measured levels of dangling bonds at Si and SiC under SiO₂, HSE06 was 0.58 eV off on average (28% of the gap). That failed our check, as it did no better between like cases than predicting no change. On Si its +1/0 levels were on average 0.31 eV too low (28%), and its 0/−1 levels 0.13 eV too high (12%). On SiC those of a C adatom over a second-layer C, which may not be the measured centre, were 2.01 eV too high (62%). Against 46 measured levels of main-group defects in bulk crystals, placed in the middle of such stacks' channels, HSE06 gave a value for 43, and was 0.13 eV off on average (7% of the gap). That missed our marks, but beat predicting no change between like cases. Against 24 measured levels of transition metals placed likewise, HSE06 was 0.18 eV off on average (13% of the gap). That passed our check. Against 9 measured levels in insulators, which are less surely assigned, HSE06 gave a value for 7, and was 0.54 eV off on average (8% of the insulator's calculated gap), mostly too low. That missed our marks, but beat predicting no change between like cases. Against 36 measured valence offsets at insulators, HSE06 was 0.73 eV off on average (36% of their size), mostly too low. That missed our marks, but beat predicting no change between like cases. HSE06's isotropic hyperfine couplings were a median of 22% from 9 measured ones. That missed our marks, but beat predicting no change between like cases. For SiO₂ on Si(001) (model 3), the HSE06 barrier for holes from Si into amorphous SiO₂, as a mean over its interfaces, is 0.69 eV (15%) under the median of 4 laboratories' measurements. For SiO₂ on Si(001) (model 3), the HSE06 barrier for electrons from the valence edge of Si into amorphous SiO₂, as a mean over its interfaces, is 0.55 eV (13%) under the median of 2 laboratories' measurements. On SiO₂ on Si(001) (model 3): The disorder of so small a cell leaves a built-in field of about 0.5 V/nm in the film, in HSE06, which shifts its levels with depth."], "members": [{"member": "Al in place of the Si", "HSE06": 0.02, "HISS": -0.01, "r²SCAN": 0.14}, {"member": "As in place of the Si", "HSE06": -1.54, "HISS": -1.62, "r²SCAN": -1.5}, {"member": "B in place of the Si", "HSE06": 0.04, "HISS": 0.1, "r²SCAN": 0.02}, {"member": "Br", "note": "The stack was built round an H atom at this site, so a larger passivant may have less room than one that was there as the insulator grew.", "HSE06": -1.99, "HISS": -2.14, "r²SCAN": -2.17}, {"member": "CH₃", "note": "The stack was built round an H atom at this site, so a larger passivant may have less room than one that was there as the insulator grew.", "HSE06": -1.83, "HISS": -1.99, "r²SCAN": -1.84}, {"member": "Cl", "note": "The stack was built round an H atom at this site, so a larger passivant may have less room than one that was there as the insulator grew.", "HSE06": -2.51, "HISS": -2.65, "r²SCAN": -2.67}, {"member": "F", "note": "The stack was built round an H atom at this site, so a larger passivant may have less room than one that was there as the insulator grew.", "HSE06": -4.84, "HISS": -5.07, "r²SCAN": -4.89}, {"member": "H", "HSE06": -1.17, "HISS": -1.24, "r²SCAN": -1.11}, {"member": "N in place of the Si", "HSE06": -1.82, "HISS": -1.85, "r²SCAN": -1.94}, {"member": "NH₂", "note": "The stack was built round an H atom at this site, so a larger passivant may have less room than one that was there as the insulator grew.", "HSE06": -2.21, "HISS": -2.43, "r²SCAN": -2.23}, {"member": "O", "note": "The stack was built round an H atom at this site, so a larger passivant may have less room than one that was there as the insulator grew. In HSE06 the passivant isn't only a cap, as it also bonds to other atoms: in charge +1, 0 and −1, Si97. Such a charge's energies aren't those of one bond. With the passivant: In HSE06 these atoms have left their sites in the clean stack, by up to 1.6 Å: in charge +1, O107 and O108; in charge 0 and −1, O107. The energies and levels of such a charge include that rearrangement. With the passivant: In HSE06's charge 0 and −1 the defect's rebonding has left Si102 short of a bond, about 6 Å away and 1.0 Å into the Si from interface 1, Si(001) under SiO₂. In charge 0 an unpaired electron is centred there. A carrier on such an atom counts as staying at the defect, but the place given and the model of the images don't follow it there. ", "HSE06": -4.67, "HISS": -4.98, "r²SCAN": -4.88}, {"member": "OH", "note": "The stack was built round an H atom at this site, so a larger passivant may have less room than one that was there as the insulator grew. In HSE06 the passivant isn't only a cap, as it also bonds to other atoms: in charge +2 and +1, Si97. Such a charge's energies aren't those of one bond. With the passivant: In HSE06 these atoms have left their sites in the clean stack, by up to 1.7 Å: in charge 0, O107. The energies and levels of such a charge include that rearrangement. With the passivant: In HSE06's charge +2 and +1 the defect's rebonding has left Si102 short of a bond, about 6 Å away and 1.0 Å into the Si from interface 1, Si(001) under SiO₂. In charge +1 an unpaired electron is centred there. A carrier on such an atom counts as staying at the defect, but the place given and the model of the images don't follow it there. ", "HSE06": -4.78, "HISS": -5.05, "r²SCAN": -4.8}, {"member": "P in place of the Si", "HSE06": -1.66, "HISS": -1.69, "r²SCAN": -1.61}, {"member": "S", "note": "The stack was built round an H atom at this site, so a larger passivant may have less room than one that was there as the insulator grew. In HSE06 the passivant isn't only a cap, as it also bonds to other atoms: in charge +1, 0 and −1, Si97. Such a charge's energies aren't those of one bond. With the passivant: In HSE06's charge +1, 0 and −1 the defect's rebonding has left Si102 short of a bond, about 6 Å away and 1.1 Å into the Si from interface 1, Si(001) under SiO₂. In charge 0 an unpaired electron is centred there. A carrier on such an atom counts as staying at the defect, but the place given and the model of the images don't follow it there. ", "HSE06": -1.13, "HISS": -1.29, "r²SCAN": -1.3}, {"member": "SH", "note": "The stack was built round an H atom at this site, so a larger passivant may have less room than one that was there as the insulator grew.", "HSE06": -1.53, "HISS": -1.7, "r²SCAN": -1.57}, {"member": "Sb in place of the Si", "HSE06": -0.94, "HISS": -1.0, "r²SCAN": -0.91}], "agreement": {"margin": 0.05, "all methods": {"on_each_member's_sign": {"agree": 14, "disagree": 0, "too_close_to_tell": 2}, "on_each_pair's_order": {"agree": 112, "disagree": 3, "too_close_to_tell": 5}}, "HISS against HSE06": {"on_each_member's_sign": {"agree": 14, "disagree": 0, "too_close_to_tell": 2}, "on_each_pair's_order": {"agree": 114, "disagree": 0, "too_close_to_tell": 6}, "mean_difference": -0.128, "mean_absolute_difference_as_percent_of_the_mean_size": 6.6, "mean_absolute_difference_in_changes_between_members_as_percent_of_their_mean_size": 7.0}, "r²SCAN against HSE06": {"on_each_member's_sign": {"agree": 14, "disagree": 0, "too_close_to_tell": 2}, "on_each_pair's_order": {"agree": 113, "disagree": 1, "too_close_to_tell": 6}, "mean_difference": -0.0437, "mean_absolute_difference_as_percent_of_the_mean_size": 4.0, "mean_absolute_difference_in_changes_between_members_as_percent_of_their_mean_size": 6.8}}}, {"quantity": "the level 0/−1 with the passivant, in eV over the valence edge of Si", "methods_and_checks": ["Plane-wave PAW DFT, with waves that fade out about a cutoff of 510 eV and end at 561, the one k-point (¼, ¼, ¼) and 0.01 eV of Gaussian smearing. The meta-GGA r²SCAN and the screened hybrid HSE06 each relaxed all the atoms, at a fixed lattice. The learned potential PET-MAD proposed the forms. Each defect is in its lowest held charge, and a group such as OH is whole unless a note says otherwise. A layer's band edges are calculated apart, in the same functional on a k-mesh, and lined up by the potential at its inner atoms. They are the bulk material's, and lack a thin layer's confinement, though a monolayer's are those of the lone sheet. A crystal's have r²SCAN's shift from spin–orbit coupling, which nothing else has, and a glass's lie in the tails of its bands. Against 10 measured activation energies of H₂'s reaction with dangling bonds and of the H's loss, with zero-point terms, HSE06 was 0.35 eV off on average (16% of their size). That missed our marks, but beat predicting no change between like cases. The others' mean misses were: HISS 0.36 eV (17%), r²SCAN 0.39 eV (18%). At the Si and Ge of a channel, its barriers counted from H₂ in the gas were on average 0.33 eV too low (21%), and its energies to free an H atom 0.48 eV too high (18%). Some of the measured barriers count from H₂ dissolved in the oxide, which could move that first error by 0.1 eV (6%) either way. Those are all in Si, SiGe, SiC or SiO₂, and no other material's, passivant's or step's energy was checked. r²SCAN's anharmonic X–H stretches were on average 2.6% from 12 measured ones, some of them on free surfaces. That failed our check, as it did no better between like cases than predicting no change. Against 10 measured levels of dangling bonds at Si and SiC under SiO₂, HSE06 was 0.58 eV off on average (28% of the gap). That failed our check, as it did no better between like cases than predicting no change. On Si its +1/0 levels were on average 0.31 eV too low (28%), and its 0/−1 levels 0.13 eV too high (12%). On SiC those of a C adatom over a second-layer C, which may not be the measured centre, were 2.01 eV too high (62%). Against 46 measured levels of main-group defects in bulk crystals, placed in the middle of such stacks' channels, HSE06 gave a value for 43, and was 0.13 eV off on average (7% of the gap). That missed our marks, but beat predicting no change between like cases. Against 24 measured levels of transition metals placed likewise, HSE06 was 0.18 eV off on average (13% of the gap). That passed our check. Against 9 measured levels in insulators, which are less surely assigned, HSE06 gave a value for 7, and was 0.54 eV off on average (8% of the insulator's calculated gap), mostly too low. That missed our marks, but beat predicting no change between like cases. Against 36 measured valence offsets at insulators, HSE06 was 0.73 eV off on average (36% of their size), mostly too low. That missed our marks, but beat predicting no change between like cases. HSE06's isotropic hyperfine couplings were a median of 22% from 9 measured ones. That missed our marks, but beat predicting no change between like cases. For SiO₂ on Si(001) (model 3), the HSE06 barrier for holes from Si into amorphous SiO₂, as a mean over its interfaces, is 0.69 eV (15%) under the median of 4 laboratories' measurements. For SiO₂ on Si(001) (model 3), the HSE06 barrier for electrons from the valence edge of Si into amorphous SiO₂, as a mean over its interfaces, is 0.55 eV (13%) under the median of 2 laboratories' measurements. On SiO₂ on Si(001) (model 3): The disorder of so small a cell leaves a built-in field of about 0.5 V/nm in the film, in HSE06, which shifts its levels with depth."], "members": [{"member": "Al in place of the Si", "HSE06": 1.47, "HISS": 1.76, "TASK": 1.15, "r²SCAN": 1.09}, {"member": "B in place of the Si", "HSE06": 1.11, "HISS": 1.36, "TASK": 0.89, "r²SCAN": 0.79}, {"member": "O", "note": "The stack was built round an H atom at this site, so a larger passivant may have less room than one that was there as the insulator grew. In HSE06 the passivant isn't only a cap, as it also bonds to other atoms: in charge +1, 0 and −1, Si97. Such a charge's energies aren't those of one bond. With the passivant: In HSE06 these atoms have left their sites in the clean stack, by up to 1.6 Å: in charge +1, O107 and O108; in charge 0 and −1, O107. The energies and levels of such a charge include that rearrangement. With the passivant: In HSE06's charge 0 and −1 the defect's rebonding has left Si102 short of a bond, about 6 Å away and 1.0 Å into the Si from interface 1, Si(001) under SiO₂. In charge 0 an unpaired electron is centred there. A carrier on such an atom counts as staying at the defect, but the place given and the model of the images don't follow it there. ", "HSE06": 1.14, "HISS": 1.51, "TASK": 0.99, "r²SCAN": 0.92}, {"member": "S", "note": "The stack was built round an H atom at this site, so a larger passivant may have less room than one that was there as the insulator grew. In HSE06 the passivant isn't only a cap, as it also bonds to other atoms: in charge +1, 0 and −1, Si97. Such a charge's energies aren't those of one bond. With the passivant: In HSE06's charge +1, 0 and −1 the defect's rebonding has left Si102 short of a bond, about 6 Å away and 1.1 Å into the Si from interface 1, Si(001) under SiO₂. In charge 0 an unpaired electron is centred there. A carrier on such an atom counts as staying at the defect, but the place given and the model of the images don't follow it there. ", "HSE06": 1.14, "HISS": 1.51, "TASK": 1.06, "r²SCAN": 0.89}], "agreement": {"margin": 0.05, "HISS against HSE06": {"on_each_member's_sign": {"agree": 4, "disagree": 0}, "on_each_pair's_order": {"agree": 3, "disagree": 0, "too_close_to_tell": 3}, "mean_difference": 0.32, "mean_absolute_difference_as_percent_of_the_mean_size": 26.3, "mean_absolute_difference_in_changes_between_members_as_percent_of_their_mean_size": 40.7}, "TASK against HSE06": {"on_each_member's_sign": {"agree": 4, "disagree": 0}, "on_each_pair's_order": {"agree": 3, "disagree": 0, "too_close_to_tell": 3}, "mean_difference": -0.192, "mean_absolute_difference_as_percent_of_the_mean_size": 15.8, "mean_absolute_difference_in_changes_between_members_as_percent_of_their_mean_size": 73.1}, "r²SCAN against HSE06": {"on_each_member's_sign": {"agree": 4, "disagree": 0}, "on_each_pair's_order": {"agree": 3, "disagree": 0, "too_close_to_tell": 3}, "mean_difference": -0.292, "mean_absolute_difference_as_percent_of_the_mean_size": 24.1, "mean_absolute_difference_in_changes_between_members_as_percent_of_their_mean_size": 50.9}}}, {"quantity": "the binding energy against the free atoms or radicals, in eV, with the Fermi level at mid-gap in Si", "methods_and_checks": ["Plane-wave PAW DFT, with waves that fade out about a cutoff of 510 eV and end at 561, the one k-point (¼, ¼, ¼) and 0.01 eV of Gaussian smearing. The meta-GGA r²SCAN and the screened hybrid HSE06 each relaxed all the atoms, at a fixed lattice. The learned potential PET-MAD proposed the forms. Each defect is in its lowest held charge, and a group such as OH is whole unless a note says otherwise. A layer's band edges are calculated apart, in the same functional on a k-mesh, and lined up by the potential at its inner atoms. They are the bulk material's, and lack a thin layer's confinement, though a monolayer's are those of the lone sheet. A crystal's have r²SCAN's shift from spin–orbit coupling, which nothing else has, and a glass's lie in the tails of its bands. Against 10 measured activation energies of H₂'s reaction with dangling bonds and of the H's loss, with zero-point terms, HSE06 was 0.35 eV off on average (16% of their size). That missed our marks, but beat predicting no change between like cases. The others' mean misses were: HISS 0.36 eV (17%), r²SCAN 0.39 eV (18%). At the Si and Ge of a channel, its barriers counted from H₂ in the gas were on average 0.33 eV too low (21%), and its energies to free an H atom 0.48 eV too high (18%). Some of the measured barriers count from H₂ dissolved in the oxide, which could move that first error by 0.1 eV (6%) either way. Those are all in Si, SiGe, SiC or SiO₂, and no other material's, passivant's or step's energy was checked. r²SCAN's anharmonic X–H stretches were on average 2.6% from 12 measured ones, some of them on free surfaces. That failed our check, as it did no better between like cases than predicting no change. Against 10 measured levels of dangling bonds at Si and SiC under SiO₂, HSE06 was 0.58 eV off on average (28% of the gap). That failed our check, as it did no better between like cases than predicting no change. On Si its +1/0 levels were on average 0.31 eV too low (28%), and its 0/−1 levels 0.13 eV too high (12%). On SiC those of a C adatom over a second-layer C, which may not be the measured centre, were 2.01 eV too high (62%). Against 46 measured levels of main-group defects in bulk crystals, placed in the middle of such stacks' channels, HSE06 gave a value for 43, and was 0.13 eV off on average (7% of the gap). That missed our marks, but beat predicting no change between like cases. Against 24 measured levels of transition metals placed likewise, HSE06 was 0.18 eV off on average (13% of the gap). That passed our check. Against 9 measured levels in insulators, which are less surely assigned, HSE06 gave a value for 7, and was 0.54 eV off on average (8% of the insulator's calculated gap), mostly too low. That missed our marks, but beat predicting no change between like cases. Against 36 measured valence offsets at insulators, HSE06 was 0.73 eV off on average (36% of their size), mostly too low. That missed our marks, but beat predicting no change between like cases. HSE06's isotropic hyperfine couplings were a median of 22% from 9 measured ones. That missed our marks, but beat predicting no change between like cases. For SiO₂ on Si(001) (model 3), the HSE06 barrier for holes from Si into amorphous SiO₂, as a mean over its interfaces, is 0.69 eV (15%) under the median of 4 laboratories' measurements. For SiO₂ on Si(001) (model 3), the HSE06 barrier for electrons from the valence edge of Si into amorphous SiO₂, as a mean over its interfaces, is 0.55 eV (13%) under the median of 2 laboratories' measurements. On SiO₂ on Si(001) (model 3): The disorder of so small a cell leaves a built-in field of about 0.5 V/nm in the film, in HSE06, which shifts its levels with depth."], "members": [{"member": "Br", "note": "The stack was built round an H atom at this site, so a larger passivant may have less room than one that was there as the insulator grew.", "HSE06": 3.13, "HISS": 3.2, "r²SCAN": 3.32}, {"member": "CH₃", "note": "The stack was built round an H atom at this site, so a larger passivant may have less room than one that was there as the insulator grew.", "HSE06": 2.94, "HISS": 2.98, "r²SCAN": 2.94}, {"member": "Cl", "note": "The stack was built round an H atom at this site, so a larger passivant may have less room than one that was there as the insulator grew.", "HSE06": 3.82, "HISS": 3.86, "r²SCAN": 3.96}, {"member": "F", "note": "The stack was built round an H atom at this site, so a larger passivant may have less room than one that was there as the insulator grew.", "HSE06": 5.61, "HISS": 5.72, "r²SCAN": 5.75}, {"member": "H", "HSE06": 3.44, "HISS": 3.5, "r²SCAN": 3.44}, {"member": "NH₂", "note": "The stack was built round an H atom at this site, so a larger passivant may have less room than one that was there as the insulator grew.", "HSE06": 3.69, "HISS": 3.78, "r²SCAN": 3.71}, {"member": "O", "note": "The stack was built round an H atom at this site, so a larger passivant may have less room than one that was there as the insulator grew. In HSE06 the passivant isn't only a cap, as it also bonds to other atoms: in charge +1, 0 and −1, Si97. Such a charge's energies aren't those of one bond. With the passivant: In HSE06 these atoms have left their sites in the clean stack, by up to 1.6 Å: in charge +1, O107 and O108; in charge 0 and −1, O107. The energies and levels of such a charge include that rearrangement. With the passivant: In HSE06's charge 0 and −1 the defect's rebonding has left Si102 short of a bond, about 6 Å away and 1.0 Å into the Si from interface 1, Si(001) under SiO₂. In charge 0 an unpaired electron is centred there. A carrier on such an atom counts as staying at the defect, but the place given and the model of the images don't follow it there. ", "HSE06": 7.38, "HISS": 7.51, "r²SCAN": 7.7}, {"member": "OH", "note": "The stack was built round an H atom at this site, so a larger passivant may have less room than one that was there as the insulator grew. In HSE06 the passivant isn't only a cap, as it also bonds to other atoms: in charge +2 and +1, Si97. Such a charge's energies aren't those of one bond. With the passivant: In HSE06 these atoms have left their sites in the clean stack, by up to 1.7 Å: in charge 0, O107. The energies and levels of such a charge include that rearrangement. With the passivant: In HSE06's charge +2 and +1 the defect's rebonding has left Si102 short of a bond, about 6 Å away and 1.0 Å into the Si from interface 1, Si(001) under SiO₂. In charge +1 an unpaired electron is centred there. A carrier on such an atom counts as staying at the defect, but the place given and the model of the images don't follow it there. ", "HSE06": 5.17, "HISS": 5.28, "r²SCAN": 5.25}, {"member": "S", "note": "The stack was built round an H atom at this site, so a larger passivant may have less room than one that was there as the insulator grew. In HSE06 the passivant isn't only a cap, as it also bonds to other atoms: in charge +1, 0 and −1, Si97. Such a charge's energies aren't those of one bond. With the passivant: In HSE06's charge +1, 0 and −1 the defect's rebonding has left Si102 short of a bond, about 6 Å away and 1.1 Å into the Si from interface 1, Si(001) under SiO₂. In charge 0 an unpaired electron is centred there. A carrier on such an atom counts as staying at the defect, but the place given and the model of the images don't follow it there. ", "HSE06": 3.98, "HISS": 3.98, "r²SCAN": 4.25}, {"member": "SH", "note": "The stack was built round an H atom at this site, so a larger passivant may have less room than one that was there as the insulator grew.", "HSE06": 2.88, "HISS": 2.93, "r²SCAN": 3.02}], "agreement": {"margin": 0.05, "all methods": {"on_each_member's_sign": {"agree": 10, "disagree": 0}, "on_each_pair's_order": {"agree": 44, "disagree": 1}}, "HISS against HSE06": {"on_each_member's_sign": {"agree": 10, "disagree": 0}, "on_each_pair's_order": {"agree": 44, "disagree": 0, "too_close_to_tell": 1}, "mean_difference": 0.07, "mean_absolute_difference_as_percent_of_the_mean_size": 1.7, "mean_absolute_difference_in_changes_between_members_as_percent_of_their_mean_size": 3.0}, "r²SCAN against HSE06": {"on_each_member's_sign": {"agree": 10, "disagree": 0}, "on_each_pair's_order": {"agree": 44, "disagree": 1}, "mean_difference": 0.13, "mean_absolute_difference_as_percent_of_the_mean_size": 3.1, "mean_absolute_difference_in_changes_between_members_as_percent_of_their_mean_size": 8.2}}}, {"quantity": "the level +1/0 with the passivant, in eV over the valence edge of Si", "methods_and_checks": ["Plane-wave PAW DFT, with waves that fade out about a cutoff of 510 eV and end at 561, the one k-point (¼, ¼, ¼) and 0.01 eV of Gaussian smearing. The meta-GGA r²SCAN and the screened hybrid HSE06 each relaxed all the atoms, at a fixed lattice. The learned potential PET-MAD proposed the forms. Each defect is in its lowest held charge, and a group such as OH is whole unless a note says otherwise. A layer's band edges are calculated apart, in the same functional on a k-mesh, and lined up by the potential at its inner atoms. They are the bulk material's, and lack a thin layer's confinement, though a monolayer's are those of the lone sheet. A crystal's have r²SCAN's shift from spin–orbit coupling, which nothing else has, and a glass's lie in the tails of its bands. Against 10 measured activation energies of H₂'s reaction with dangling bonds and of the H's loss, with zero-point terms, HSE06 was 0.35 eV off on average (16% of their size). That missed our marks, but beat predicting no change between like cases. The others' mean misses were: HISS 0.36 eV (17%), r²SCAN 0.39 eV (18%). At the Si and Ge of a channel, its barriers counted from H₂ in the gas were on average 0.33 eV too low (21%), and its energies to free an H atom 0.48 eV too high (18%). Some of the measured barriers count from H₂ dissolved in the oxide, which could move that first error by 0.1 eV (6%) either way. Those are all in Si, SiGe, SiC or SiO₂, and no other material's, passivant's or step's energy was checked. r²SCAN's anharmonic X–H stretches were on average 2.6% from 12 measured ones, some of them on free surfaces. That failed our check, as it did no better between like cases than predicting no change. Against 10 measured levels of dangling bonds at Si and SiC under SiO₂, HSE06 was 0.58 eV off on average (28% of the gap). That failed our check, as it did no better between like cases than predicting no change. On Si its +1/0 levels were on average 0.31 eV too low (28%), and its 0/−1 levels 0.13 eV too high (12%). On SiC those of a C adatom over a second-layer C, which may not be the measured centre, were 2.01 eV too high (62%). Against 46 measured levels of main-group defects in bulk crystals, placed in the middle of such stacks' channels, HSE06 gave a value for 43, and was 0.13 eV off on average (7% of the gap). That missed our marks, but beat predicting no change between like cases. Against 24 measured levels of transition metals placed likewise, HSE06 was 0.18 eV off on average (13% of the gap). That passed our check. Against 9 measured levels in insulators, which are less surely assigned, HSE06 gave a value for 7, and was 0.54 eV off on average (8% of the insulator's calculated gap), mostly too low. That missed our marks, but beat predicting no change between like cases. Against 36 measured valence offsets at insulators, HSE06 was 0.73 eV off on average (36% of their size), mostly too low. That missed our marks, but beat predicting no change between like cases. HSE06's isotropic hyperfine couplings were a median of 22% from 9 measured ones. That missed our marks, but beat predicting no change between like cases. For SiO₂ on Si(001) (model 3), the HSE06 barrier for holes from Si into amorphous SiO₂, as a mean over its interfaces, is 0.69 eV (15%) under the median of 4 laboratories' measurements. For SiO₂ on Si(001) (model 3), the HSE06 barrier for electrons from the valence edge of Si into amorphous SiO₂, as a mean over its interfaces, is 0.55 eV (13%) under the median of 2 laboratories' measurements. On SiO₂ on Si(001) (model 3): The disorder of so small a cell leaves a built-in field of about 0.5 V/nm in the film, in HSE06, which shifts its levels with depth."], "members": [{"member": "O", "note": "The stack was built round an H atom at this site, so a larger passivant may have less room than one that was there as the insulator grew. In HSE06 the passivant isn't only a cap, as it also bonds to other atoms: in charge +1, 0 and −1, Si97. Such a charge's energies aren't those of one bond. With the passivant: In HSE06 these atoms have left their sites in the clean stack, by up to 1.6 Å: in charge +1, O107 and O108; in charge 0 and −1, O107. The energies and levels of such a charge include that rearrangement. With the passivant: In HSE06's charge 0 and −1 the defect's rebonding has left Si102 short of a bond, about 6 Å away and 1.0 Å into the Si from interface 1, Si(001) under SiO₂. In charge 0 an unpaired electron is centred there. A carrier on such an atom counts as staying at the defect, but the place given and the model of the images don't follow it there. ", "HSE06": 0.31, "HISS": 0.38, "TASK": -0.08, "r²SCAN": 0.01}, {"member": "OH", "note": "In HSE06 these two charges are never the lowest together. The stack was built round an H atom at this site, so a larger passivant may have less room than one that was there as the insulator grew. In HSE06 the passivant isn't only a cap, as it also bonds to other atoms: in charge +2 and +1, Si97. Such a charge's energies aren't those of one bond. With the passivant: In HSE06 these atoms have left their sites in the clean stack, by up to 1.7 Å: in charge 0, O107. The energies and levels of such a charge include that rearrangement. With the passivant: In HSE06's charge +2 and +1 the defect's rebonding has left Si102 short of a bond, about 6 Å away and 1.0 Å into the Si from interface 1, Si(001) under SiO₂. In charge +1 an unpaired electron is centred there. A carrier on such an atom counts as staying at the defect, but the place given and the model of the images don't follow it there. ", "HSE06": -1.43, "HISS": -1.25, "TASK": -1.88, "r²SCAN": -1.57}, {"member": "S", "note": "The stack was built round an H atom at this site, so a larger passivant may have less room than one that was there as the insulator grew. In HSE06 the passivant isn't only a cap, as it also bonds to other atoms: in charge +1, 0 and −1, Si97. Such a charge's energies aren't those of one bond. With the passivant: In HSE06's charge +1, 0 and −1 the defect's rebonding has left Si102 short of a bond, about 6 Å away and 1.1 Å into the Si from interface 1, Si(001) under SiO₂. In charge 0 an unpaired electron is centred there. A carrier on such an atom counts as staying at the defect, but the place given and the model of the images don't follow it there. ", "HSE06": 0.25, "HISS": 0.36, "TASK": -0.09, "r²SCAN": 0.03}], "agreement": {"margin": 0.05, "HISS against HSE06": {"on_each_member's_sign": {"agree": 3, "disagree": 0}, "on_each_pair's_order": {"agree": 2, "disagree": 0, "too_close_to_tell": 1}, "mean_difference": 0.12, "mean_absolute_difference_as_percent_of_the_mean_size": 18.1, "mean_absolute_difference_in_changes_between_members_as_percent_of_their_mean_size": 6.3}, "TASK against HSE06": {"on_each_member's_sign": {"agree": 1, "disagree": 2}, "on_each_pair's_order": {"agree": 2, "disagree": 0, "too_close_to_tell": 1}, "mean_difference": -0.393, "mean_absolute_difference_as_percent_of_the_mean_size": 59.3, "mean_absolute_difference_in_changes_between_members_as_percent_of_their_mean_size": 6.3}, "r²SCAN against HSE06": {"on_each_member's_sign": {"agree": 1, "disagree": 0, "too_close_to_tell": 2}, "on_each_pair's_order": {"agree": 2, "disagree": 0, "too_close_to_tell": 1}, "mean_difference": -0.22, "mean_absolute_difference_as_percent_of_the_mean_size": 33.2, "mean_absolute_difference_in_changes_between_members_as_percent_of_their_mean_size": 9.2}}}]}